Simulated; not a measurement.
{"step": "Ti(NH3)F4* → Ti(NH3)F3* + F*", "face": "TiN(100)", "about": "Part of a network of reactions for the thermal atomic layer deposition of TiN on itself. The slab was cut from the crystal at rev-vdW-DF2's lattice (a = 4.230 Å), and is 6.4 Å thick, with its lowest 50% of atoms held and N and Ti outermost. In rev-vdW-DF2 it had the lowest surface energy of 6 endings with the film's own formula, of 6 low-index faces that aren't polar, each in its smallest cell. In rev-vdW-DF2's tests of this slab with Cl, CO and an adatom, a finer k-mesh than the energies' moved an energy of adsorption by up to 0.03 eV (1.4%), a wider cell (where the site was the same) by 0.010 eV (0.5%), and more held layers by 0.12 eV (6.2%), where the percentages are of those energies' mean size. Its low work function can bring the program's warning of density in the vacuum, but 7.5 Å more vacuum moved the energies of NH₃, NH₂ and Br by under 0.001 eV (0.1% of their binding). Vibrations are taken on a rigid slab, so by the reduced mass the stretch of a bond to one of its N, other than H's, can be a quarter or more too low.", "method": "Plane-wave PAW DFT in our DFT code. rev-vdW-DF2 made the structures and vibrations, from starts that learned potentials proposed, and r²SCAN+rVV10, optB88-vdW and RPBE are single points on those structures. optB88-vdW is close kin to rev-vdW-DF2, so their agreement shows little, and RPBE has no dispersion, so it binds large fragments too weakly. A star marks what is adsorbed. Each fragment is alone in its cell on a clean face, where a film that grows is crowded and rough. Energies are electronic, with no zero-point energy unless they say so. The slab is Ti48N48, with its lowest 48 atoms held, in a cell of 1.07 nm² by 25 Å, with a dipole correction. Its k-mesh is 2×2 shifted for structures and 3×3 for energies, which are extrapolated from a Gaussian smearing of 0.2 eV. Each energy had a search for lower electronic states. rev-vdW-DF2's also tested for a magnet, and the other methods have spin only where it found one. Wavenumbers are with the slab held still, so by the reduced mass the stretch of a bond to one of its atoms is too low, by up to about half where that atom is much the lighter. Reactants and products are each at their lowest found, and apart, from runs that aren't among those timed here. Atoms count as bonded within 1.22 times the sum of their covalent radii plus 0.1 Å, and hollows of different stacking aren't told apart.", "search": "The learned potential PET-MAD began 18 scans and 40 guesses with the bonds half made, and refined the lowest, which it also tried at 24 other places. Another learned potential climbed from 32 copies of the lowest tops. DFT tried 1 of the lowest paths, and a lower one may exist. Moves between sites and conformers are taken to be faster than the step. One calculator jumped between all these structures, which is the likely cause of any warning on its trajectory's energy.", "known_errors": ["Against 15 barriers of small molecules on Ru, Rh, Ir and NiAl, derived from measurements (three are those of functionals that match molecular beams, one of them RPBE), the mean absolute error was 0.41 eV (46% of the mean size) in rev-vdW-DF2, 0.50 (55%) in r²SCAN+rVV10, 0.35 (39%) in optB88-vdW and 0.16 (18%) in RPBE. On average rev-vdW-DF2 put the 7 from the gas 0.56 eV (77%) too low, the 5 splittings on the surface 0.29 eV (31%) too low and the 3 recombinations 0.28 eV (22%) too high. In rev-vdW-DF2, 29 differences between them of over 0.2 eV (0.87 on average) were 58% off, and 86% had the right sign. So rev-vdW-DF2 missed our pass mark (0.2 eV and 25%, with differences under 50% off and 85% right in sign). RPBE met it. Trends between faces are barely tested. No measured case had a halogen, a precursor or a large ligand, or was on Mo or a silicide.", "In all 26 whole reactions that were checked against tabulated enthalpies (of metal halides, carbonyls and RuO₄), all four methods put the way from the gaseous precursor to the film too far uphill, by a mean 1.6 to 1.9 eV a molecule (47% to 57% of the mean size). Their spread doesn't show this error, and how it's shared among the steps is unknown.", "A random 162 steps were searched again on PET-MAD alone, about three times as hard and from another seed. In rev-vdW-DF2 its top was over 0.1 eV lower (about 14% of a typical barrier) in 24, and that much higher in 11. Only 10 of the lower ones were converged saddles that lead to the products, and those were at most 0.5 eV lower.", "As a test of the program alone, VASP made r²SCAN+rVV10 single points on the same structures for 1099 steps of smaller fragments without spin. Its barriers differed from our DFT code's by a mean 0.004 eV (0.6% of their mean size), and by at most 0.03."], "outcome": "The top is a saddle that was converged on DFT's forces, with a negative curvature along its mode. DFT relaxations from its two sides gave the structures before and after it. Those could stop at 0.05 eV/Å, so either may be a shelf and no true minimum.", "top_above_the_reactants_eV": {"rev-vdW-DF2": 1.47, "r²SCAN+rVV10": 1.6, "optB88-vdW": 1.48, "RPBE": 1.49, "range": "0.13 eV, 9% of their mean size (0.13 eV without RPBE)"}, "reaction_energy_eV": {"rev-vdW-DF2": 1.08, "r²SCAN+rVV10": 1.19, "optB88-vdW": 1.08, "RPBE": 1.04, "range": "0.15 eV, 14% of their mean size (0.11 eV without RPBE)", "signs": "agree"}, "rates": {"about": "By transition-state theory, at kT/h over the highest in free energy of the top and the two sides, with no tunnelling, diffusion or count of equivalent paths. Where two fragments meet, a constant is per site, and is to be multiplied by both coverages. The adsorbate's atoms vibrate harmonically on a rigid slab, with imaginary modes and those under 50 cm⁻¹ raised to that, which understates the entropy of what is loosely bound.", "°C": [200, 300, 400], "forward": {"rev-vdW-DF2_zero_point_change_to_the_top_eV": -0.02, "rev-vdW-DF2_prefactor_over_the_top_at_300_°C_per_s": "5.0e+11", "log10_rate_constant_per_s": {"rev-vdW-DF2": [-3.7, -1.1, 0.8], "r²SCAN+rVV10": [-5.2, -2.3, -0.2], "optB88-vdW": [-3.8, -1.1, 0.7], "RPBE": [-4.0, -1.2, 0.7], "range": [1.5, 1.2, 1.0], "range_without_RPBE": [1.5, 1.2, 1.0]}}, "backward": {"rev-vdW-DF2_zero_point_change_to_the_top_eV": 0.0, "rev-vdW-DF2_prefactor_over_the_top_at_300_°C_per_s": "4.0e+11", "log10_rate_constant_per_s": {"rev-vdW-DF2": [7.5, 8.2, 8.7], "r²SCAN+rVV10": [7.3, 8.0, 8.5], "optB88-vdW": [7.4, 8.1, 8.6], "RPBE": [6.8, 7.6, 8.2], "range": [0.7, 0.6, 0.5], "range_without_RPBE": [0.2, 0.2, 0.2]}}}, "in_rev-vdW-DF2": {"apart": {"Ti(NH3)F4*": "Ti to 1 N and 4 Ti; F to 1 Ti (×4)", "Ti(NH3)F3*": "Ti to 1 N and 4 Ti; F to 1 Ti (×3)", "F*": "F to 1 Ti"}, "along_the_path": {"before": {"eV_against_the_top_on_the_structures_mesh": -1.49, "parting_Ti1–F4_Å": 1.97, "bonded": "Ti to 1 N and 4 Ti; F to 1 Ti (×4)"}, "top": {"eV_against_the_top_on_the_structures_mesh": 0.0, "parting_Ti1–F4_Å": 3.51, "bonded": "Ti to 1 N and 4 Ti; F to 1 Ti (×3); F to 2 Ti"}, "after": {"eV_against_the_top_on_the_structures_mesh": -0.73, "parting_Ti1–F4_Å": 4.56, "bonded": "Ti to 1 N and 4 Ti; F to 1 Ti (×4)"}}, "at_the_top": {"bonds_to_the_slab_Å": {"Ti1–N(s)": [1.92], "Ti1–Ti(s)": [2.9, 2.97, 2.98, 3.12], "F2–Ti(s)": [2.16], "F3–Ti(s)": [2.12], "F4–Ti(s)": [2.29, 2.41], "F5–Ti(s)": [2.16]}, "own_bonds_Å": {"Ti1–F2": 1.95, "Ti1–F3": 1.91, "Ti1–F5": 1.95, "Ti1–N6": 2.19, "N6–H7": 1.02, "N6–H8": 1.06, "N6–H9": 1.02}, "bader_charge_e": -0.96, "bader_charges_e": {"Ti1": 1.94, "F2": -0.75, "F3": -0.72, "F4": -0.8, "F5": -0.74, "N6": -1.14, "H7": 0.37, "H8": 0.5, "H9": 0.37}, "work_function_eV": {"clean": 3.17, "with_it": 3.08}, "d_band_centre_of_the_bonded_atoms_when_clean_eV": 0.79, "largest_move_of_a_slab_atom_Å": 0.2, "wavenumbers_cm-1": "100i 83 109 123 161 183 198 207 231 240 250 263 298 308 329 404 467 495 516 623 697 1234 1567 1613 2798 3390 3469", "structure_Å": "Ti1 0.00 0.00 1.97; F2 -0.50 1.88 2.12; F3 1.87 0.38 2.05; F4 -3.11 -1.63 1.83; F5 0.27 -1.93 2.10; N6 -1.55 -0.35 3.47; H7 -2.00 0.50 3.82; H8 -2.28 -0.94 2.98; H9 -1.21 -0.89 4.27; Ti(s) -0.58 2.13 -0.03; Ti(s) 2.01 0.42 -0.07; Ti(s) -2.35 -0.51 -0.03; Ti(s) 0.29 -2.16 -0.04; N(s) -0.16 -0.02 0.06; Ti(s) -3.87 -2.90 -0.07"}}, "notes_on_the_results": {"doubts": ["The minimum just after the top lies 0.34 eV below the products apart, so the way back from there is that much higher."]}, "run_times": ["a search for a fragment's poses with the learned potential PET-MAD (105 atoms): 562 s on 16 vCPUs (AMD EPYC).", "a search for a step's saddles with the learned potential PET-MAD (105 atoms): 1,900 s on 16 vCPUs (Intel Xeon).", "rev-vdW-DF2 search for a saddle and its ends in our DFT code, with the learned potential PET-MAD choosing the steps (105 atoms): 972 s on 16 vCPUs (Intel Xeon).", "rev-vdW-DF2 relaxation of a slab in our DFT code (96 atoms): 72 s on 16 vCPUs (Intel Xeon).", "rev-vdW-DF2 single point on a slab in our DFT code, with a search for lower electronic states, 3 runs (96 to 105 atoms): 53 to 800 s each on 16 vCPUs (AMD EPYC, Intel Xeon).", "r²SCAN+rVV10 single point on a slab in our DFT code, with a search for lower electronic states, 2 runs (96 to 105 atoms): 141 to 223 s each on 16 vCPUs (AMD EPYC).", "optB88-vdW single point on a slab in our DFT code, with a search for lower electronic states, 2 runs (96 to 105 atoms): 53 to 55 s each on 16 vCPUs (AMD EPYC).", "RPBE single point on a slab in our DFT code, with a search for lower electronic states, 2 runs (96 to 105 atoms): 51 to 125 s each on 16 vCPUs (AMD EPYC, Intel Xeon).", "searches for saddles and their ends with a learned potential, and not DFT (105 atoms): 23 s on one shared H100.", "rev-vdW-DF2 force constants of an adsorbate by finite differences in our DFT code, 2 runs (105 atoms): 669 to 817 s each on 16 vCPUs (AMD EPYC, Intel Xeon)."]}